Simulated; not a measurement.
{"formula": "CaNi4Ga8", "space_group": "I4/mmm", "property": "Bader charges", "method": {"name": "r²SCAN, with Bader's analysis of the density", "program": "our DFT code", "known_error": "In our tests on over 100 crystals, our DFT code's and VASP's mean charges of an element differed by 0.01 e in the median, and by about 0.3 e at most, in perchlorates, where our DFT code's match a calculation with all the electrons."}, "notes": ["A Bader charge is not an oxidation state: in a salt it's usually smaller, and in an alloy it also counts how the atoms share the space.", "Our own script averages the atoms' charges, and gives any maximum of the density on a bond between two like atoms of a non-metal or metalloid to those atoms.", "Electrons between the atoms, as in an electride, count as an atom's unless the density has a maximum there."], "structure": {"cell": {"a": 8.504, "c": 5.117}, "sites": [["Ca", "2a", 0, 0, 0], ["Ni", "8f", 0.25, 0.25, 0.25], ["Ga", "8i", 0.3425, 0, 0], ["Ga", "8j", 0.2754, 0.5, 0]], "relaxed_in": "r²SCAN", "starting_structure": "a calculated one from the Alexandria database"}, "values": {"mean_charges_e": {"Ca": 1.32, "Ni": -0.41, "Ga": 0.04}, "mean_basin_volumes_Å3": {"Ca": 12.5, "Ni": 13.3, "Ga": 14.9}}, "ground_state": {"method": "r²SCAN", "program": "our DFT code", "energy_above_hull_meV_per_atom": 73, "magnetic_order": "none"}, "run_times": {"this_property": ["Our DFT code, r²SCAN single point with Bader charges (13 atoms, 500 k-points): 42 s on 4 vCPUs (AMD EPYC)."]}}